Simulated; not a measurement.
{"fragment": "H", "formula": "H", "covered_by": "CH2CHCH2*, 6 in the cell, or 3.8 a nm²", "face": "PtSi(011)", "about": "Part of a network of reactions for the thermal atomic layer deposition of PtSi on itself. The slab was cut from the crystal at rev-vdW-DF2's lattice (a = 5.657, b = 3.626, c = 5.967 Å), and is 8.2 Å thick, with its lowest 50% of atoms held and Si outermost. In rev-vdW-DF2 it had the lowest surface energy of 37 endings of 9 low-index faces that aren't polar, each in its smallest cell, at chemical potentials midway between those of the film's equilibria with its two neighbouring solids. In rev-vdW-DF2's tests of this slab with Cl, CO and an adatom, a finer k-mesh than the energies' moved an energy of adsorption by up to 0.02 eV (1.4%), and more held layers by 0.11 eV (9.7%), where the percentages are of those energies' mean size.", "method": "Plane-wave PAW DFT in our DFT code. rev-vdW-DF2 made the structures and vibrations, from starts that learned potentials proposed, and r²SCAN+rVV10, optB88-vdW and RPBE are single points on those structures. optB88-vdW is close kin to rev-vdW-DF2, so their agreement shows little. RPBE has no dispersion, so it binds large fragments too weakly, to the slab and to each other. A star marks what is adsorbed. Energies are electronic, with no zero-point energy unless they say so. PET-MAD ran with D3 dispersion. The slab is Pt48Si48, with its lowest 48 atoms held, in a cell of 1.58 nm² by 25 Å, with a dipole correction. Its k-mesh is 2×2 shifted for structures and 2×2 shifted for energies, which are extrapolated from a Gaussian smearing of 0.2 eV. Each energy had a search for lower electronic states. rev-vdW-DF2's also tested for a magnet, and the other methods have spin only where it found one. In a bond or a structure the slab's atoms are marked (s) and the layer's (l), and z is from the slab's highest atom under the layer alone. Atoms count as bonded within 1.22 times the sum of their covalent radii plus 0.1 Å, and hollows of different stacking aren't told apart. Wavenumbers are with the slab held still, so by the reduced mass the stretch of a bond to one of its atoms is too low, by up to about half where that atom is much the lighter. The layer is held still too, so the stretch of a heavy atom's bond to one of its light atoms can be several times too low. The layer's copies are spectators, and whatever the equation names is added to them. Every structure has that same count, which stay whole on the slab but are arranged anew, and its energy is taken against the layer alone, as its own search arranged it, which needn't be the lowest way. What is added can squeeze the spectators into the rest of a small cell, which can cost more than on a wide face at this coverage. Only a metal atom that is added, bare or in a complex, may bond to spectators, and not if one of its ligands is their like. Any other bond to one counts as another species, and so as another step. Whether such a layer would form, or last at a process's temperature, isn't tested here.", "the_layer_alone_in_rev-vdW-DF2": {"copies_by_their_bonds": {"C to 1 Si": 4, "C to 1 Pt; C to 1 Si (×2)": 2}}, "known_errors": ["Against 9 binding energies of H, O and small molecules on Ru, Rh and Ir, derived from measurements, the mean absolute error was 0.33 eV (29% of the mean size) in rev-vdW-DF2, 0.49 (43%) in r²SCAN+rVV10, 0.33 (29%) in optB88-vdW and 0.29 (25%) in RPBE. In rev-vdW-DF2, all of them were too strong. RPBE's error is mostly that of NH₃ and two alkanes, which it binds too weakly or not at all. In rev-vdW-DF2, 7 differences between them of over 0.2 eV (0.61 on average) were 25% off, and 100% had the right sign. So rev-vdW-DF2 missed our pass mark (0.2 eV and 25%, with differences under 50% off and 85% right in sign). Trends between faces are barely tested. No measured case had a halogen, a precursor or a large ligand, or was on Mo or a compound.", "That check is of clean faces. Among spectators only two values were checked, water's binding among O on Ru and CO's barrier to burning among O on Rh (with 0.44 of a layer, against the measured 0.5), and the mean absolute error was 0.18 eV (20% of the mean size) in rev-vdW-DF2, 0.33 (37%) in r²SCAN+rVV10, 0.18 (21%) in optB88-vdW and 0.27 (30%) in RPBE. These are too few for a pass.", "A lower arrangement may exist. A fragment that is no step's reactant has seldom had such a start.", "Of 161 random states and tops on covered faces, a search twice as long from another seed found one lower by over 0.1 eV for 29 (18%), by 1.12 eV at most, and only a higher one for 25. It found one for 1 of the 2 that had none.", "In 14 random cases with no spin in the narrower cells, VASP's r²SCAN+rVV10 gave the saddles' heights over their two ends within 0.008 eV of this program's on average (1.0% of their mean size), and 0.04 eV at worst."], "search": "The learned potential PET-MAD relaxed 60 starts, and then 32 changes to the lowest. Some were set aside, as it bonded to a spectator (3 starts); a spectator rose out of contact with the slab (1 start). Another learned potential relaxed the lowest again. DFT relaxed 5 of the proposed structures.", "reaction": "0.5 H2(g) → H*", "its_energy_eV": {"covered": {"rev-vdW-DF2": -0.25, "r²SCAN+rVV10": -0.29, "optB88-vdW": -0.39, "RPBE": -0.4, "range": "0.15 eV, 45% of their mean size (0.14 eV without RPBE)", "signs": "agree"}, "clean": {"rev-vdW-DF2": -0.64, "r²SCAN+rVV10": -0.82, "optB88-vdW": -0.64, "RPBE": -0.59}}, "rise_from_the_clean_face_eV": {"rev-vdW-DF2": 0.39, "r²SCAN+rVV10": 0.53, "optB88-vdW": 0.24, "RPBE": 0.19, "range": "0.34 eV, 101% of their mean size (0.29 eV without RPBE)", "signs": "agree"}, "in_rev-vdW-DF2": {"bonded": "H to 1 Si", "bonded_on_the_clean_face": "H to 1 Si", "bonds_to_the_slab_Å": {"H1–Si(s)": [1.5]}, "bader_charge_e": -0.63, "work_function_eV": {"the_layer_alone": 4.15, "with_it": 4.31}, "wavenumbers_cm-1": "531 608 2041", "to_the_nearest_spectators_Å": ["H1–H(l) 2.73", "H1–H(l) 2.73", "H1–H(l) 2.90"], "structure_Å": "H1 0.00 0.00 1.41; Si(s) -0.27 0.21 -0.05; H(l) -2.26 -1.32 2.19; H(l) -0.35 1.73 3.50; H(l) -0.18 -2.40 3.03"}, "run_times": ["a search for a fragment's layers with the learned potential PET-MAD (208 atoms): 12,442 s on 16 vCPUs (AMD EPYC).", "anneals by molecular dynamics, and relaxations with a learned potential, and not DFT (144 atoms): 141 s on one shared H100.", "relaxations with a learned potential, and not DFT, 2 runs (144 to 145 atoms): 2 s each on one shared H100.", "rev-vdW-DF2 relaxation of a slab in our DFT code, 9 runs (144 to 145 atoms): 156 to 876 s each on 16 vCPUs (AMD EPYC, Intel Xeon).", "rev-vdW-DF2 single point on a slab in our DFT code, with a search for lower electronic states, 4 runs (144 to 145 atoms): 60 to 1,230 s each on 16 vCPUs (AMD EPYC, Intel Xeon).", "a search for a fragment's poses with the learned potential PET-MAD (97 atoms): 71 s on 16 vCPUs (AMD EPYC).", "a search for a fragment's poses among spectators with the learned potential PET-MAD (145 atoms): 688 s on 16 vCPUs (AMD EPYC).", "r²SCAN+rVV10 single point on a slab in our DFT code, with a search for lower electronic states, 2 runs (144 to 145 atoms): 284 to 285 s each on 16 vCPUs (AMD EPYC, Intel Xeon).", "optB88-vdW single point on a slab in our DFT code, with a search for lower electronic states, 2 runs (144 to 145 atoms): 56 to 73 s each on 16 vCPUs (AMD EPYC).", "RPBE single point on a slab in our DFT code, with a search for lower electronic states, 2 runs (144 to 145 atoms): 58 to 71 s each on 16 vCPUs (AMD EPYC, Intel Xeon).", "rev-vdW-DF2 force constants of an adsorbate by finite differences in our DFT code (145 atoms): 123 s on 16 vCPUs (AMD EPYC)."]}